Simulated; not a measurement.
{"formula": "Ba7In4", "space_group": "P-6m2", "property": "plasma frequency and Fermi velocity", "method": {"name": "r²SCAN", "program": "The DFT code and BoltzTraP2 26.3.1", "known_error": "In our tests on 28 metals, its plasma frequencies missed the measured ones by 13% in the median and were mostly too high, most of all in the magnets Fe and FeSn, at 1.7 and 2.6 times the measured."}, "notes": ["BoltzTraP2 interpolated the bands from 112 irreducible k-points. The sums over the Fermi surface are at 300 K, without spin–orbit coupling. The plasma frequency is Drude's, unscreened. All electrons are taken to have one mean free path λ, which isn't calculated. Correlations that make electrons heavier are left out.", "These are the figures of the magnetic order that is given, and can change much with that order."], "caution": "The crystal's structure or ground state is in some doubt; see the notes after the results.", "values": {"plasma_frequency_eV": 1.15, "rms_fermi_velocity_1e5_m_per_s": 1.92, "resistivity_times_mean_free_path_1e-16_ohm_m2": 76.1, "lowest_plasma_frequency_eV": 0.85, "highest_plasma_frequency_eV": 1.59, "resistivity_times_mean_free_path_along_best_axis_1e-16_ohm_m2": 41.0, "resistivity_times_mean_free_path_along_worst_axis_1e-16_ohm_m2": 133, "spin_polarisation_of_current_percent": 32}, "structure": {"cell": {"a": 9.734, "c": 6.096}, "sites": [["Ba", "1a", 0, 0, 0], ["Ba", "3j", 0.5318, 0.4682, 0], ["Ba", "3k", 0.1844, 0.8156, 0.5], ["In", "1c", "1/3", "2/3", 0], ["In", "3k", 0.7729, 0.2271, 0.5]], "relaxed_in": "r²SCAN", "starting_structure": "a calculated one from the Alexandria database"}, "ground_state": {"method": "r²SCAN", "program": "dft", "energy_above_hull_meV_per_atom": 46, "magnetic_order": "ferromagnetic", "kind_of_order_is_decided_in_this_method": false}, "notes_on_the_results": {"notes": ["The plasma frequency is 0.85 eV in the ab plane and 1.59 along c, with a root mean square of 1.15.", "The resistivity times λ is 133 × 10⁻¹⁶ Ω m² in the ab plane and 41.0 along c, with a harmonic mean of 76.1.", "The mean plasma frequency is 0.93 eV for the majority spin and 0.67 eV for the minority spin, which add in squares. In these sums the two spins have 0.39 and 0.24 states per eV and atom, with root-mean-square velocities of 1.98 and 1.81 × 10⁵ m/s. With one relaxation time, the current's spin polarisation is 32%, in favour of the majority spin.", "The remaining notes are on the crystal's structure and ground state.", "The magnetic order is undecided, since no order with opposed spins was tried. DFT often gives a metal weak moments that the real one lacks, so this one's may not be real."]}, "run_times": {"this_property": ["r²SCAN single point with band energies, 5 runs (11 atoms, 200 k-points, spin-polarised): from 34 s (bands at 25 k-points) to 1.9 min (bands at 320 k-points) on 16 vCPUs (AMD EPYC), summing to 6.0 min.", "BoltzTraP2, band interpolation and Boltzmann transport, 3 runs (11 atoms, 12 bands): from 3 s (25 irreducible k-points) to 3 s (112 irreducible k-points) on 4 vCPUs (Intel Xeon), summing to 9 s.", "Together these used 96 vCPU-minutes."]}}